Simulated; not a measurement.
{"layers_of": "CN", "formula": "CN", "series": "Only the coverage changes.", "face": "η₂-CuAl(001)", "about": "Part of a network of reactions for the thermal atomic layer deposition of CuAl on itself. The slab was cut from the crystal at rev-vdW-DF2's lattice (a = 12.064, b = 4.085, c = 6.914 Å), and is 11.3 Å thick, with its lowest 70% of atoms held and Al and Cu outermost. That cell is monoclinic, with β = 124.9°. In rev-vdW-DF2 it had the lowest surface energy of 43 endings of 6 low-index faces that aren't polar, each in its smallest cell, at chemical potentials midway between those of the film's equilibria with its two neighbouring solids. In rev-vdW-DF2's tests of this slab with Cl, CO and an adatom, a finer k-mesh than the energies' moved an energy of adsorption by up to 0.02 eV (1.6%), a wider cell (where the site was the same) by 0.01 eV (1.1%), and more held layers by 0.05 eV (3.6%), where the percentages are of those energies' mean size. The film is taken to be this form of the crystal, though it may grow in another, or be amorphous.", "method": "Plane-wave PAW DFT in our DFT code. rev-vdW-DF2 made the structures and vibrations, from starts that learned potentials proposed, and r²SCAN+rVV10, optB88-vdW and RPBE are single points on those structures. optB88-vdW is close kin to rev-vdW-DF2, so their agreement shows little. RPBE has no dispersion, so it binds large fragments too weakly, to the slab and to each other. A star marks what is adsorbed. Energies are electronic, with no zero-point energy unless they say so. PET-MAD ran with D3 dispersion. The slab is Al60Cu55, with its lowest 80 atoms held, in a cell of 1.23 nm² by 27.5 Å, with a dipole correction. Its k-mesh is 2×2 shifted for structures and 3×3 shifted for energies, which are extrapolated from a Gaussian smearing of 0.2 eV. Each energy had a search for lower electronic states. rev-vdW-DF2's also tested for a magnet, and the other methods have spin only where it found one. Each layer is the lowest that was found with every copy whole and touching the slab, and with no atom of the slab over about 1.8 Å from its site. It has to repeat with the cell, so an order that doesn't fit is missed. Copies may not come within bonding distance, of about 1.25 single bonds, except by metal, Si or B atoms, or as bare P. Nothing here tests a layer against breaking up, or against a compound of the film.", "known_errors": ["Against 9 binding energies of H, O and small molecules on Ru, Rh and Ir, derived from measurements, the mean absolute error was 0.33 eV (29% of the mean size) in rev-vdW-DF2, 0.49 (43%) in r²SCAN+rVV10, 0.33 (29%) in optB88-vdW and 0.29 (25%) in RPBE. In rev-vdW-DF2, all of them were too strong. RPBE's error is mostly that of NH₃ and two alkanes, which it binds too weakly or not at all. In rev-vdW-DF2, 7 differences between them of over 0.2 eV (0.61 on average) were 25% off, and 100% had the right sign. So rev-vdW-DF2 missed our pass mark (0.2 eV and 25%, with differences under 50% off and 85% right in sign). Trends between faces are barely tested. No measured case had a halogen, a precursor or a large ligand, or was on Mo or a compound.", "Against the 7 densest layers seen in vacuum on Ru and Rh, the mean absolute error was 0.10 of a layer (17% of the mean size) in rev-vdW-DF2, 0.14 (23%) in r²SCAN+rVV10, 0.10 (17%) in optB88-vdW and 0.08 (14%) in RPBE. Ours end where one more molecule binds by under 30 kT, partly at assumed temperatures, and Cl's and Br's were 56% and 31% too dense in rev-vdW-DF2, though slow sticking may limit the measured ones. Against 2 measured falls of binding with coverage on Ru, the mean absolute error was 0.18 eV (41% of the mean size) in rev-vdW-DF2, 0.15 (34%) in r²SCAN+rVV10, 0.18 (40%) in optB88-vdW and 0.07 (16%) in RPBE. So rev-vdW-DF2 met our pass mark (20% in the layers, and 0.2 eV and 50% in the falls). No measured case was of a large ligand, or on Mo or a compound.", "For 42 random fragments and faces, a search twice as long from another seed differed by 0.010 eV a copy on average over 216 counts (4% of their mean change with coverage), and 0.24 at worst, where no atom of the slab had moved by over 0.8 Å. Where one had, it was 0.037 eV a copy on average over 69 counts (11% of their mean change with coverage), and 0.23 at worst.", "In 54 random cases with no spin in the narrower cells, VASP's r²SCAN+rVV10 gave the changes in a copy's mean energy with coverage within 0.011 eV of this program's on average (2.4% of their mean size), and 0.05 eV at worst."], "search": "At each count the learned potential PET-MAD began 64 to 96 relaxations, of ordered and random arrangements and of changes to the lowest. Another learned potential also ranked the lowest, with short anneals. DFT relaxed up to 4 of each count, and a lower one may exist.", "reaction": "CH4(g) + NH3(g) → CN* + 3.5 H2(g)", "how_to_read": "A further copy's energy is the mean for those added since the row before. Structures have z from the clean slab's highest atom. Only the last listed copy vibrates, with everything else still, and it needn't be a typical one.", "clean_face_in_rev-vdW-DF2": {"sides_Å": [[11.86, 0.0], [-5.73, 10.39]], "repeats_of_its_smallest_cell": 5, "work_function_eV": 4.09, "highest_atoms_Å": "Cu -0.30 7.53 -1.24; Cu -3.82 9.61 -1.24; Cu 3.22 5.45 -1.24; Cu 6.74 3.37 -1.24; Cu 10.25 1.30 -1.24; Cu 7.70 0.99 -1.13; Cu 4.18 3.06 -1.13; Cu 5.49 9.30 -1.13; Cu -2.85 7.22 -1.13; Cu 0.66 5.14 -1.13; Al -1.62 9.31 -0.19; Al 0.59 1.00 -0.19; Al 1.90 7.24 -0.19; Al 5.42 5.16 -0.19; Al 8.94 3.08 -0.19; Cu 0.84 9.46 -0.05; Cu 3.05 1.15 -0.05; Cu 4.36 7.38 -0.05; Cu 7.88 5.30 -0.05; Cu -0.47 3.23 -0.05; Al 5.52 1.32 0.00; Al 2.00 3.39 0.00; Al 3.31 9.63 0.00; Al 6.83 7.55 0.00; Al -1.51 5.47 0.00"}, "layers": [{"copies": 1, "per_nm²": 0.8, "each_further_copy_eV": {"rev-vdW-DF2": 1.9, "r²SCAN+rVV10": 2.21, "optB88-vdW": 1.67, "RPBE": 2.33, "range": "0.66 eV, 33% of their mean size (0.54 eV without RPBE)", "signs": "agree"}, "in_rev-vdW-DF2": {"copies_by_their_bonds": {"C to 1 Al; N to 1 Al": 1}, "bonds_to_the_slab_Å": {"C–Al": "2.06", "N–Al": "2.01"}, "mean_bader_charge_e": -1.06, "work_function_eV": 4.29, "largest_move_of_a_slab_atom_Å": 0.34, "the_last_copy's_wavenumbers_cm-1": "132 223 294 304 348 1983", "structure_Å": "C 1.93 5.70 1.60; N 2.07 4.57 1.92"}}, {"copies": 5, "per_nm²": 4.1, "each_further_copy_eV": {"rev-vdW-DF2": 2.06, "r²SCAN+rVV10": 2.38, "optB88-vdW": 1.83, "RPBE": 2.53, "range": "0.70 eV, 32% of their mean size (0.55 eV without RPBE)", "signs": "agree"}, "mean_of_all_copies_eV": {"rev-vdW-DF2": 2.03, "r²SCAN+rVV10": 2.35, "optB88-vdW": 1.79, "RPBE": 2.49}, "in_rev-vdW-DF2": {"copies_by_their_bonds": {"C to 1 Al; N to 1 Al": 5}, "bonds_to_the_slab_Å": {"C–Al": "2.07", "N–Al": "2.01"}, "to_the_nearest_other_copy_Å": "3.48", "mean_bader_charge_e": -1.02, "work_function_eV": 4.91, "largest_move_of_a_slab_atom_Å": 0.31, "the_last_copy's_wavenumbers_cm-1": "134 223 284 302 344 1998", "structure_Å": "C 5.34 10.64 1.56; N 4.26 10.25 1.84; C 4.03 4.41 1.56; N 2.95 4.01 1.84; C -3.01 8.56 1.56; N -4.09 8.17 1.84; C 7.54 2.33 1.56; N 6.47 1.94 1.84; C 0.51 6.48 1.56; N -0.57 6.09 1.84"}}, {"copies": 6, "per_nm²": 4.9, "each_further_copy_eV": {"rev-vdW-DF2": 2.92, "r²SCAN+rVV10": 3.18, "optB88-vdW": 2.77, "RPBE": 3.38, "range": "0.61 eV, 20% of their mean size (0.41 eV without RPBE)", "signs": "agree"}, "mean_of_all_copies_eV": {"rev-vdW-DF2": 2.17, "r²SCAN+rVV10": 2.49, "optB88-vdW": 1.96, "RPBE": 2.64}, "in_rev-vdW-DF2": {"copies_by_their_bonds": {"C to 1 Al; N to 1 Al": 5, "C to 1 Al and 1 Cu": 1}, "bonds_to_the_slab_Å": {"C–Al": "2.05 to 2.38", "C–Cu": "1.92", "N–Al": "1.99 to 2.00"}, "to_the_nearest_other_copy_Å": "3.05 to 3.46", "mean_bader_charge_e": -0.96, "work_function_eV": 5.43, "largest_move_of_a_slab_atom_Å": 0.36, "the_last_copy_is_bonded": "C to 1 Al; N to 1 Al", "the_last_copy's_wavenumbers_cm-1": "144 219 288 310 349 2014", "structure_Å": "C 9.03 0.69 1.58; N 8.86 1.84 1.81; C 7.55 5.81 1.76; N 7.30 6.21 2.84; C 5.39 3.57 1.54; N 5.56 2.43 1.83; C 1.92 5.68 1.55; N 2.08 4.54 1.83; C 6.79 9.10 1.60; N 6.60 10.24 1.83; C -1.50 6.96 1.54; N -1.70 8.10 1.81"}}, {"copies": 7, "per_nm²": 5.7, "mean_of_all_copies_eV": {"rev-vdW-DF2": 2.23, "r²SCAN+rVV10": 2.52, "optB88-vdW": 2.01, "RPBE": 2.71}, "in_rev-vdW-DF2": {"copies_by_their_bonds": {"C to 2 Al; N to 1 Al": 4, "C to 1 Al; N to 1 Al": 2, "C to 1 Al and 2 Cu; N to 1 Al and 1 Cu": 1}, "bonds_to_the_slab_Å": {"C–Al": "1.97 to 2.40", "C–Cu": "2.10 to 2.35", "N–Al": "1.86 to 2.11", "N–Cu": "2.11"}, "to_the_nearest_other_copy_Å": "2.80 to 3.03", "mean_bader_charge_e": -1.06, "work_function_eV": 5.09, "largest_move_of_a_slab_atom_Å": 1.42, "the_last_copy_is_bonded": "C to 2 Al; N to 1 Al", "the_last_copy's_wavenumbers_cm-1": "143 270 295 343 355 2022", "structure_Å": "C 2.22 8.15 0.91; N 3.20 8.87 1.07; C 2.32 4.30 1.76; N 2.34 5.29 2.41; C 8.55 2.14 1.76; N 8.60 1.20 2.48; C 5.48 2.80 1.56; N 5.33 3.94 1.82; C -3.00 8.51 1.56; N -4.06 8.09 1.83; C 11.24 0.25 1.90; N 12.38 0.51 2.08; C -0.18 6.33 1.76; N -1.30 6.04 2.00"}}, {"copies": 10, "per_nm²": 8.1, "mean_of_all_copies_eV": {"rev-vdW-DF2": 2.47, "r²SCAN+rVV10": 2.75, "optB88-vdW": 2.27, "RPBE": 2.99}, "in_rev-vdW-DF2": {"copies_by_their_bonds": {"C to 2 Al; N to 1 Al": 6, "C to 1 Cu": 1, "C to 1 Al and 1 Cu; N to 1 Al and 1 Cu": 1, "C to 1 Al and 1 Cu": 1, "C to 1 Al and 1 Cu; N to 1 Cu": 1}, "bonds_to_the_slab_Å": {"C–Al": "1.97 to 2.55", "C–Cu": "1.89 to 2.16", "N–Al": "1.85 to 2.06", "N–Cu": "2.12 to 2.24"}, "to_the_nearest_other_copy_Å": "2.80 to 2.99", "mean_bader_charge_e": -0.91, "work_function_eV": 6.23, "largest_move_of_a_slab_atom_Å": 1.6, "the_last_copy_is_bonded": "C to 2 Al; N to 1 Al", "the_last_copy's_wavenumbers_cm-1": "186 214 306 336 363 2017", "structure_Å": "C 2.37 4.16 1.81; N 2.49 5.16 2.43; C 11.16 0.18 1.96; N 12.34 0.19 1.99; C -0.47 3.21 1.84; N -0.44 3.18 3.01; C 8.46 2.28 1.76; N 8.48 1.40 2.55; C 0.07 6.32 1.61; N -1.08 6.14 1.75; C 2.16 8.21 0.95; N 2.60 9.32 1.10; C 7.71 5.53 1.73; N 7.76 5.64 2.90; C 5.69 7.66 1.63; N 4.65 7.43 2.13; C -3.11 8.46 1.80; N -2.05 8.92 2.02; C 5.46 2.71 1.58; N 5.26 3.84 1.85"}}, {"copies": 12, "per_nm²": 9.7, "mean_of_all_copies_eV": {"rev-vdW-DF2": 2.62, "r²SCAN+rVV10": 2.89, "optB88-vdW": 2.42, "RPBE": 3.16}, "in_rev-vdW-DF2": {"copies_by_their_bonds": {"C to 2 Al; N to 1 Al": 6, "C to 1 Cu": 2, "C to 1 Al and 1 Cu": 2, "C to 1 Al and 1 Cu; N to 1 Cu": 1, "C to 1 Al and 2 Cu; N to 1 Al and 1 Cu": 1}, "bonds_to_the_slab_Å": {"C–Al": "1.94 to 2.53", "C–Cu": "1.89 to 2.36", "N–Al": "1.84 to 2.03", "N–Cu": "2.16 to 2.23"}, "to_the_nearest_other_copy_Å": "2.82 to 3.00", "mean_bader_charge_e": -0.87, "work_function_eV": 6.78, "largest_move_of_a_slab_atom_Å": 1.49, "the_last_copy_is_bonded": "C to 1 Cu", "the_last_copy's_wavenumbers_cm-1": "86 119 273 307 357 2124", "structure_Å": "C 11.12 0.09 1.84; N 12.29 0.06 1.86; C -0.02 6.30 1.69; N -1.17 6.11 1.81; C 2.37 4.16 1.76; N 2.44 5.14 2.42; C 8.51 2.21 1.76; N 8.51 1.26 2.47; C 3.18 1.28 1.72; N 3.22 1.45 2.88; C 7.80 5.35 1.77; N 7.85 5.29 2.94; C 5.46 2.99 1.56; N 5.23 4.13 1.74; C -2.39 8.71 1.74; N -3.22 8.29 2.47; C 0.21 10.35 1.83; N 0.33 9.42 2.54; C 5.84 7.54 1.59; N 4.78 7.32 2.05; C 2.27 8.04 0.86; N 2.88 9.07 0.86; C -0.45 3.14 1.81; N -0.47 3.11 2.98"}}, {"copies": 13, "per_nm²": 10.6, "mean_of_all_copies_eV": {"rev-vdW-DF2": 2.82, "r²SCAN+rVV10": 3.11, "optB88-vdW": 2.63, "RPBE": 3.39}, "in_rev-vdW-DF2": {"copies_by_their_bonds": {"C to 2 Al; N to 1 Al": 4, "C to 1 Al and 1 Cu": 4, "C to 1 Al; N to 1 Al": 2, "C to 2 Al and 1 Cu": 2, "C to 1 Al and 2 Cu; N to 1 Al and 1 Cu": 1}, "bonds_to_the_slab_Å": {"C–Al": "1.92 to 2.51", "C–Cu": "1.89 to 2.28", "N–Al": "1.83 to 2.03", "N–Cu": "2.23"}, "to_the_nearest_other_copy_Å": "2.61 to 2.91", "mean_bader_charge_e": -0.89, "work_function_eV": 6.96, "largest_move_of_a_slab_atom_Å": 1.54, "the_last_copy_is_bonded": "C to 1 Al; N to 1 Al", "the_last_copy's_wavenumbers_cm-1": "231 283 339 376 437 2089", "structure_Å": "C 5.55 2.90 1.52; N 5.31 4.04 1.69; C -0.01 6.49 1.83; N -1.18 6.50 1.93; C 8.27 1.96 1.76; N 8.44 1.03 2.48; C 2.67 4.39 1.80; N 2.56 5.34 2.50; C 11.05 -0.13 1.88; N 12.22 -0.16 1.98; C 0.61 2.52 1.50; N 0.85 2.52 2.65; C 2.32 7.95 0.78; N 2.91 8.99 0.74; C 3.34 1.20 1.68; N 3.51 1.32 2.83; C 0.23 10.17 1.81; N 0.43 9.29 2.55; C 7.69 5.55 1.67; N 7.64 5.71 2.83; C 5.27 7.37 1.78; N 4.65 7.40 2.77; C 10.24 3.86 1.51; N 9.95 3.87 2.65; C -3.63 8.31 1.49; N -2.54 8.72 1.66"}}], "denser_layers": "With 14 copies PET-MAD's relaxations left no such layer: one of the slab's atoms left its site (21 starts); two copies came within bonding distance (11 starts). DFT didn't try that count. So the last row is where the search ended, and a real layer may saturate before or after it.", "unevenness": "In rev-vdW-DF2 these counts lie above patches of a thinner and a denser layer: 6 (0.18 eV a cell). Either the copies gather into islands, or the denser layer rebuilds the face, or the cell or the search missed a lower arrangement.", "lower_structures": ["In rev-vdW-DF2, with 10 in the cell, a start in which one of the slab's atoms left its site ended 1.06 eV a cell lower, so that layer is at best metastable.", "In rev-vdW-DF2, with 13 in the cell, a start in which one of the slab's atoms left its site ended 2.11 eV a cell lower, so that layer is at best metastable."], "whether_the_methods_agree_on_further_copies": {"margin_eV": 0.05, "on_each_member's_sign": {"agree": 3, "disagree": 0}, "on_each_pair's_order": {"agree": 3, "disagree": 0}}, "doubts": ["Some of these results are doubtful; see the notes after them."], "notes_on_the_results": {"doubts": ["With 7, 10, 12, 13 in the cell, atoms of the slab move by up to 1.6 Å, which the listed structures don't show. So those energies include a lifting of atoms or a rebuilding of the face, which wasn't searched for itself. They can lie several eV a cell above the lowest, so no further copy's energy is listed between such a row and the next."]}, "run_times": ["a search for a fragment's layers with the learned potential PET-MAD (145 atoms): 7,699 s on 16 vCPUs (Intel Xeon).", "anneals by molecular dynamics, and relaxations with a learned potential, and not DFT, 7 runs (117 to 141 atoms): 105 to 135 s each on one shared H100.", "relaxations with a learned potential, and not DFT, 7 runs (117 to 141 atoms): 1 to 4 s each on one shared H100.", "rev-vdW-DF2 relaxation of a slab in our DFT code, 28 runs (115 to 141 atoms): 58 to 959 s each on 16 vCPUs (AMD EPYC, Intel Xeon).", "rev-vdW-DF2 single point on a slab in our DFT code, with a search for lower electronic states, 9 runs (115 to 141 atoms): 61 to 1,567 s each on 16 vCPUs (AMD EPYC, Intel Xeon).", "r²SCAN+rVV10 single point on a slab in our DFT code, with a search for lower electronic states, 8 runs (115 to 141 atoms): 171 to 1,100 s each on 16 vCPUs (AMD EPYC, Intel Xeon).", "optB88-vdW single point on a slab in our DFT code, with a search for lower electronic states, 8 runs (115 to 141 atoms): 87 to 266 s each on 16 vCPUs (AMD EPYC, Intel Xeon).", "RPBE single point on a slab in our DFT code, with a search for lower electronic states, 8 runs (115 to 141 atoms): 41 to 100 s each on 16 vCPUs (AMD EPYC, Intel Xeon).", "rev-vdW-DF2 force constants of an adsorbate by finite differences in our DFT code, 7 runs (117 to 141 atoms): 315 to 1,016 s each on 16 vCPUs (AMD EPYC, Intel Xeon)."]}